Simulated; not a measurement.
{"formula": "Zr2Te3", "space_group": "R-3", "property": "surface energy and work function", "of": {"face": "(0 0 0 1)", "terminations": ["Zr, with 3 Te at 1.58 Å beneath it as cut", "3 Te, with Zr at 1.65 Å beneath it as cut"]}, "method": {"name": "r²SCAN+rVV10 on a slab", "program": "dft", "known_error": "In our r²SCAN tests, work functions were 0.2 eV too low on average and up to 0.7 (37 faces of 16 crystals), and five elements' mean surface energies within 21% of measurement; compounds' are untested."}, "notes": ["The surface stress is rough: in our test on one face of a metal, it went from 0.8 to 1.9 N/m with the mesh and the thickness.", "The cut breaks 7.1 Zr–Te (2.90 Å) and 2.4 Zr–Zr (3.24 Å) bonds per nm², for the two new faces together.", "The slab's two sides differ, so its energy and stress are their means, and any pair of numbers is in the order of the terminations.", "The slab is bare and stoichiometric. A learned potential (PET-OMat) chose its cut and starting positions, from which r²SCAN+rVV10 relaxed it, with its middle held. A reconstruction may have been missed, and no other thickness was tried.", "The values leave out spin–orbit coupling."], "values": {"mean_surface_energy_J_per_m2": 0.8, "work_function_eV": [2.72, 4.87], "mean_tensile_surface_stress_averaged_over_directions_N_per_m": -0.2, "outer_atoms_move_out_from_slab_middle_A": [{"Zr": -0.42}, {"Te": -0.02}]}, "structure": {"cell": {"a": 6.984, "c": 20.132}, "sites": [["Zr", "3a", 0, 0, 0], ["Zr", "3b", 0, 0, 0.5], ["Zr", "6c", 0, 0, 0.1608], ["Te", "18f", 0.0024, 0.3486, 0.9214]], "relaxed_in": "r²SCAN+rVV10", "starting_structure": "a calculated one from the Materials Project", "slab": {"atoms": 20, "thickness_A": 13.4, "surface_cell": {"a": 6.98, "b": 6.98, "gamma": 120.0}}}, "ground_state": {"method": "r²SCAN+rVV10", "program": "dft", "energy_above_hull_meV_per_atom": 2, "magnetic_order": "none"}, "notes_on_the_results": {"notes": ["Another cut of this face gives 0.75 J/m²."]}, "run_times": {"this_property": ["The learned potential PET-OMat, first guess at the structure, which DFT may not use (10 atoms): 8 s on 4 vCPUs (AMD EPYC).", "The learned potential PET-OMat, screening and relaxations of candidate slabs, 3 runs (at most 112 atoms): from 52 s (1 face) to 7.0 min (13 faces) on 16 vCPUs (AMD EPYC), summing to 10 min.", "r²SCAN+rVV10 relaxation in a fixed cell, 2 runs (40 atoms, 15 k-points, cell with vacuum): 80 s (6 steps) and 2.7 min (7 steps) on 16 vCPUs (AMD EPYC).", "r²SCAN+rVV10 single point, 2 runs (40 atoms, 35 k-points, cell with vacuum): 2.4 to 3.0 min each on 16 vCPUs.", "r²SCAN+rVV10 single point (10 atoms, 735 k-points): 2.9 min on 4 vCPUs (Intel Xeon Platinum 8488C).", "r²SCAN+rVV10 single point (20 atoms, 400 k-points): 5 s on one H100 GPU.", "r²SCAN+rVV10 relaxation in a fixed cell, 3 runs (cell with vacuum): from 24 s (20 atoms, 36 k-points, 6 steps) to 2.2 min (60 atoms, 12 k-points, 6 steps) on 16 vCPUs (AMD EPYC), summing to 3.8 min.", "r²SCAN+rVV10 single point, 5 runs: from 21 s (20 atoms, 64 k-points, cell with vacuum) to 1.9 min (60 atoms, 24 k-points, cell with vacuum) on 16 vCPUs (AMD EPYC), summing to 5.2 min.", "Together these used 7.8 vCPU-hours and 5 s of an H100.", "These runs were for 5 cuts of its faces together."]}}